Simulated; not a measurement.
{"formula": "La(CO3)(OH)", "space_group": "P2_12_12_1", "property": "relaxed structure and formation energy", "method": {"name": "r²SCAN", "program": "dft", "known_error": "On oxides and halides in our tests, it missed measured formation enthalpies by 0.07 eV per atom and volumes by 1% on average. Its competing phases and elements may have used any of our builds. Put on one zero, their energies agreed within 0.13 meV per atom in nine of ten, but about one magnetic run in fifty ended in another state."}, "notes": ["A learned potential took the relaxation's first steps, and DFT finished it. No distortion of lower symmetry was looked for, except any that an order of spins or orbitals brings, so the crystal may be unstable against one.", "The hull is built from a list of measured and predicted phases of these elements, in the same method. Most of those were relaxed by a learned potential and then loosely by DFT, which in a few left the potential's cell as it was.", "A label such as O1 counts that element's sites, in the structure's order.", "The formation energy is relative to double hcp La, H₂ molecules, graphite and O₂ molecules.", "Our list of phases has no other structure of this formula, so none was compared.", "The gap in r²SCAN is typically 20 to 30% too narrow, by our tests."], "values": {"formation_energy_eV_per_atom": -2.354, "energy_above_hull_meV_per_atom": 0, "cohesive_energy_eV_per_atom": 5.96, "band_gap_eV": 5.53, "gap_is_direct": true, "least_direct_gap_eV": 5.53, "density_g_per_cm3": 4.46, "volume_Å3_per_atom": 11.48, "magnetic_order": "none", "dimensions_of_bonding": 3, "is_polar": false, "nearest_neighbours_Å": {"H–O": 0.97, "C–O": 1.28, "La–O": 2.41}, "neighbours": {"La": "10 O at 2.41 to 2.79 Å", "H": "1 O at 0.97 Å, facing 1 O at 2.15 Å (O–H···O 165°)", "C": "3 O (1 at 1.28 and 2 at 1.29 Å)", "O1": "1 H at 0.97 Å and 2 La at 2.41 and 2.42 Å (La–O–La 110°)", "O2": "1 C at 1.28 Å and 2 La at 2.58 Å", "O3 and O4": "1 C at 1.29 Å and 3 La at 2.63 to 2.79 Å"}, "shortest_distances_of_other_pairs_Å": {"La–C": 3.02, "La–La": 3.97}, "lowest_mixture_of_other_formulas": [{"formula": "La2(CO3)3", "space_group": "I2_13", "share_of_atoms": 0.667, "formation_energy_eV_per_atom": -2.454, "structure_is_from": "our own calculations"}, {"formula": "La(OH)3", "space_group": "P6_3/m", "share_of_atoms": 0.333, "formation_energy_eV_per_atom": -2.086, "structure_is_from": "the Materials Project"}], "energy_above_that_mixture_meV_per_atom": -23}, "structure": {"cell": {"a": 5.058, "b": 7.43, "c": 8.552}, "sites": [["La", "4a", -0.0001, 0.1047, 0.3311], ["H", "4a", 0.1351, 0.2529, 0.0246], ["C", "4a", 0.0022, 0.0542, 0.6813], ["O", "4a", -0.0003, 0.2888, 0.0992], ["O", "4a", 0.0006, 0.4571, 0.6953], ["O", "4a", 0.2157, 0.5988, 0.8856], ["O", "4a", 0.225, 0.0997, 0.6196]], "relaxed_in": "r²SCAN", "before_relaxation": {"source": "a guess, made by putting other elements into another crystal's structure, and relaxing or resizing it with learned potentials", "space_group": "P2_12_12_1", "cell": {"a": 5.033, "b": 7.373, "c": 8.67}, "sites": [["La", "4a", 0.0003, 0.1079, 0.3315], ["H", "4a", 0.1368, 0.255, 0.0279], ["C", "4a", 0.0014, 0.05, 0.6776], ["O", "4a", 0.0009, 0.2906, 0.1017], ["O", "4a", 0.0019, 0.4508, 0.7013], ["O", "4a", 0.2171, 0.5958, 0.8882], ["O", "4a", 0.2258, 0.096, 0.6176]]}}, "notes_on_the_results": {"notes": ["Through its 10 O, La shares faces with 2 La, edges with 2 La and 3 C, and corners with 6 La and 2 C. Through its 3 O, C shares edges with 3 La, and corners with 2 La.", "The relaxed crystal is itself among the listed phases, one built by analogy with a form of NdHCO₄.", "No moments survive from a start with parallel spins.", "The band gap is direct, at a point near k = (0.05, 0, 0). Here k is in the reciprocal axes of the conventional cell."]}, "run_times": {"relaxation_and_ground_state": ["The learned potential PET-MAD, first guess at the structure, which DFT may not use (28 atoms): 9 s on 4 vCPUs (Intel Xeon).", "r²SCAN single point (28 atoms, 45 k-points, spin-polarised): 34 s on 4 vCPUs (Intel Xeon).", "r²SCAN single point (28 atoms, 120 k-points): 9 s on 16 vCPUs (AMD EPYC).", "r²SCAN relaxation (28 atoms, 45 k-points, 6 steps): 13 s on 16 vCPUs (AMD EPYC).", "r²SCAN single point with band energies (28 atoms, 45 k-points, bands at 64 k-points): 24 s on 16 vCPUs (Intel Xeon).", "r²SCAN single point with band energies, 2 runs (28 atoms, 45 k-points): 24 s (bands at 4 k-points) and 26 s (bands at 8 k-points) on 4 vCPUs (Intel Xeon).", "Together these used 18 vCPU-minutes."]}}